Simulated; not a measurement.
{"formula": "Ba5B4O10F2", "space_group": "C2/c", "property": "phonon spectrum", "method": {"name": "harmonic phonons by finite displacements in r²SCAN", "program": "The DFT code for the forces and phonopy 4.13 for the interpolation, with our own scripts for the force constants and sums", "known_error": "In our tests of r²SCAN on insulators without moments, the highest optical frequency at Γ, without any longitudinal shift, was typically 1.3% from the measured one (91 crystals) and the entropy at 298 K 1.2% (62), with nine in ten within about 6 and 4%, but one soft polar mode was 30% too low."}, "notes": ["The force constants are from frozen waves at 6 distinct wavevectors, on a superlattice that is at least 14 Å across.", "The LO–TO splitting is from Born charges and ε∞ found by perturbation theory with r²SCAN.", "The optical frequencies at Γ are without the shift of the longitudinal modes.", "The sums over the modes are given whether or not the crystal survives to each temperature, and leave out anharmonicity and thermal expansion.", "An instability between the calculated wavevectors could be missed, as could a weak one to a uniform strain.", "The Debye temperature is that of a Debye spectrum with the same mean frequency, and can lie far from the usual one, which rests on the sound waves.", "The dispersion's lines are in the reciprocal axes of the conventional cell, and run from Γ up to the wave that doubles the primitive cell. A point with * is interpolated, which is least sure for the lowest branches, and can make a real mode imaginary. At ζ = 0 the longitudinal modes have their shift for that direction. Only the lowest and the highest modes are listed, and … stands for the rest.", "Wavevectors q are in the reciprocal axes of the conventional cell.", "The remaining notes are on the crystal's structure and ground state.", "The gap in r²SCAN is typically 20 to 30% too narrow, by our tests."], "structure": {"cell": {"a": 20.719, "b": 7.129, "c": 8.594, "beta": 95.05}, "sites": [["Ba", "4e", 0, 0.0537, 0.25], ["Ba", "8f", 0.0851, 0.3838, 0.607], ["Ba", "8f", 0.1998, 0.1127, 0.3065], ["B", "8f", 0.0943, 0.1828, 0.994], ["B", "8f", 0.1882, 0.3685, 0.9155], ["O", "8f", 0.0417, 0.2681, 0.9186], ["O", "8f", 0.0958, -0.0008, 0.54], ["O", "8f", 0.1503, 0.2983, 0.0346], ["O", "8f", 0.187, 0.2637, 0.7833], ["O", "8f", 0.2204, 0.469, 0.4414], ["F", "8f", 0.0805, 0.3235, 0.3033]], "relaxed_in": "r²SCAN", "starting_structure": "a measured one from the Crystallography Open Database"}, "values": {"has_imaginary_modes": false, "highest_frequency_cm-1": 1430, "optical_frequencies_at_gamma_cm-1": [47, 55, 56, 57, 62, 66, 71, 73, 73, 74, 76, 78, 83, 87, 87, 91, 94, 94, 100, 101, 102, 107, 109, 112, 116, 122, 123, 125, 125, 125, 126, 129, 129, 137, 140, 143, 146, 151, 160, 161, 164, 166, 169, 169, 174, 177, 180, 182, 183, 192, 194, 194, 200, 204, 204, 205, 206, 207, 217, 218, 222, 230, 242, 242, 244, 247, 256, 257, 258, 270, 278, 290, 295, 296, 303, 415, 418, 420, 420, 538, 540, 546, 549, 572, 573, 573, 578, 594, 599, 600, 604, 723, 727, 734, 736, 752, 753, 759, 759, 825, 826, 828, 831, 962, 962, 963, 965, 1094, 1102, 1105, 1130, 1230, 1232, 1234, 1245, 1331, 1344, 1344, 1353, 1371, 1388, 1391, 1398], "highest_longitudinal_frequency_at_gamma_cm-1": 1430, "frequencies_at_zone_boundary_cm-1": {"q = (1, 0, 0)": [26, 36, 37, 38, 53, 55, 62, 63, 64, 64, 72, 72, 73, 74, 76, 79, 86, 88, 88, 92, 96, 100, 103, 107, 107, 109, 109, 112, 115, 122, 126, 127, 130, 131, 133, 134, 143, 150, 151, 151, 153, 157, 161, 163, 166, 167, 167, 174, 174, 180, 183, 188, 190, 196, 199, 201, 202, 207, 210, 211, 212, 217, 221, 225, 229, 241, 241, 243, 243, 263, 267, 270, 278, 280, 292, 293, 305, 307, 414, 415, 418, 427, 540, 544, 545, 546, 571, 572, 574, 579, 598, 600, 600, 606, 723, 731, 736, 736, 751, 753, 758, 759, 824, 827, 828, 832, 962, 963, 964, 964, 1098, 1108, 1133, 1142, 1233, 1234, 1236, 1242, 1332, 1348, 1350, 1352, 1372, 1387, 1395, 1403], "q = (1/2, 1/2, 0)": [33, 44, 50, 56, 57, 58, 61, 66, 66, 69, 69, 74, 75, 77, 79, 82, 84, 85, 87, 91, 97, 98, 102, 104, 106, 107, 115, 116, 118, 121, 124, 126, 129, 132, 136, 142, 143, 146, 148, 152, 154, 157, 160, 165, 169, 171, 174, 176, 178, 180, 189, 193, 194, 198, 198, 201, 203, 206, 207, 212, 212, 220, 223, 224, 239, 240, 241, 243, 252, 256, 258, 261, 270, 275, 280, 293, 301, 302, 420, 420, 422, 428, 538, 540, 541, 545, 572, 573, 574, 575, 596, 598, 599, 608, 726, 727, 736, 738, 752, 752, 758, 760, 824, 825, 829, 829, 962, 963, 964, 965, 1092, 1108, 1108, 1117, 1231, 1234, 1238, 1244, 1334, 1343, 1351, 1366, 1378, 1400, 1423, 1426], "q = (1/2, 1/2, 1/2)": [39, 44, 51, 57, 59, 59, 61, 63, 65, 68, 69, 73, 74, 75, 77, 79, 81, 84, 90, 92, 93, 96, 99, 104, 104, 106, 118, 119, 123, 124, 125, 127, 128, 131, 139, 144, 146, 148, 151, 152, 156, 156, 159, 166, 169, 169, 171, 173, 179, 180, 184, 190, 191, 197, 198, 199, 204, 206, 208, 213, 215, 217, 224, 228, 239, 240, 243, 245, 251, 252, 260, 261, 273, 273, 285, 286, 305, 305, 420, 421, 423, 425, 538, 540, 541, 544, 572, 573, 574, 575, 596, 598, 603, 604, 726, 726, 736, 737, 752, 752, 759, 760, 826, 826, 828, 828, 962, 963, 964, 965, 1098, 1100, 1107, 1112, 1231, 1236, 1238, 1243, 1337, 1338, 1360, 1367, 1379, 1388, 1420, 1424], "q = (1, 0, 1/2)": [42, 42, 47, 47, 54, 54, 56, 56, 64, 64, 67, 67, 74, 74, 85, 85, 91, 91, 93, 93, 98, 98, 102, 102, 103, 103, 111, 111, 118, 118, 121, 121, 129, 129, 134, 134, 142, 142, 149, 149, 156, 156, 165, 165, 166, 166, 173, 173, 179, 179, 185, 185, 192, 192, 199, 199, 201, 201, 208, 208, 216, 216, 226, 226, 240, 240, 241, 241, 254, 254, 276, 276, 281, 281, 289, 289, 303, 303, 413, 413, 423, 423, 542, 542, 545, 545, 573, 573, 576, 576, 598, 598, 603, 603, 725, 725, 736, 736, 752, 752, 759, 759, 826, 826, 831, 831, 963, 963, 964, 964, 1100, 1100, 1127, 1127, 1235, 1235, 1243, 1243, 1337, 1337, 1350, 1350, 1377, 1377, 1403, 1403], "q = (0, 0, 1/2)": [44, 44, 45, 45, 58, 58, 60, 60, 65, 65, 70, 70, 79, 79, 80, 80, 87, 87, 91, 91, 93, 93, 102, 102, 106, 106, 108, 108, 120, 120, 124, 124, 125, 125, 134, 134, 142, 142, 143, 143, 160, 160, 164, 164, 167, 167, 170, 170, 181, 181, 187, 187, 188, 188, 199, 199, 205, 205, 209, 209, 218, 218, 222, 222, 239, 239, 249, 249, 254, 254, 274, 274, 285, 285, 290, 290, 300, 300, 417, 417, 419, 419, 539, 539, 548, 548, 573, 573, 576, 576, 597, 597, 603, 603, 725, 725, 735, 735, 753, 753, 759, 759, 827, 827, 831, 831, 962, 962, 964, 964, 1098, 1098, 1119, 1119, 1231, 1231, 1249, 1249, 1336, 1336, 1355, 1355, 1380, 1380, 1401, 1401]}, "dispersion_cm-1": {"(ζ, 0, 0)": {"ζ = 0": [0, 0, 0, 47, 55, 57, 58, 66, 68, 71, 73, 73, 75, 76, 79, 83, 87, "…", 1354, 1371, 1391, 1395, 1398], "ζ = 1/2*": [16, 20, 34, 42, 50, 57, 59, 63, 65, 69, 71, 72, 73, 74, 79, "…", 1353, 1372, 1389, 1395, 1401], "ζ = 1": [26, 36, 37, 38, 53, 55, 63, 63, 64, 64, 72, 72, 73, 74, 76, 79, "…", 1352, 1372, 1387, 1395, 1403]}, "(0, ζ, 0)": {"ζ = 0": [0, 0, 0, 47, 55, 56, 57, 62, 66, 72, 73, 73, 74, 76, 79, 83, 87, "…", 1371, 1382, 1388, 1398, 1430], "ζ = 1/2*": [31, 44, 49, 56, 58, 58, 63, 64, 67, 69, 69, 72, 75, 77, 81, 81, "…", 1366, 1377, 1400, 1423, 1426], "ζ = 1": [26, 36, 37, 38, 53, 55, 63, 63, 64, 64, 72, 72, 73, 74, 76, 79, "…", 1352, 1372, 1387, 1395, 1403]}, "(0, 0, ζ)": {"ζ = 0": [0, 0, 0, 47, 55, 57, 59, 62, 66, 71, 73, 73, 76, 77, 79, 83, 87, "…", 1354, 1371, 1391, 1398, 1402], "ζ = 1/4*": [23, 24, 42, 48, 57, 59, 60, 61, 64, 67, 68, 70, 77, 78, 79, "…", 1355, 1374, 1388, 1400, 1402], "ζ = 1/2": [44, 44, 45, 45, 58, 58, 60, 60, 65, 65, 70, 70, 79, 79, 80, 80, 87, 87, 91, 91, 93, 93, 102, 102, 106, 106, 108, 108, 120, 120, "…", 1249, 1249, 1336, 1336, 1355, 1355, 1380, 1380, 1401, 1401]}}, "density_of_states": {"bin_width_cm-1": 100, "percent_of_modes": [18, 26, 17, 1, 3, 8, 1, 6, 3, 3, 1, 2, 3, 5, 1]}, "mean_frequency_cm-1": 429, "mean_frequency_by_element_cm-1": {"Ba": 101, "B": 890, "O": 452, "F": 217}, "debye_temperature_of_the_mean_frequency_K": 824, "widest_gap_cm-1": 130, "branch_groups": [{"branches": 78, "range_cm-1": [0, 319], "kinetic_energy_percent": {"O": 41, "Ba": 38, "F": 15}}, {"branches": 4, "range_cm-1": [412, 428], "kinetic_energy_percent": {"O": 89, "B": 10}}, {"branches": 4, "range_cm-1": [537, 551], "kinetic_energy_percent": {"O": 86, "B": 13}}, {"branches": 4, "range_cm-1": [571, 579], "kinetic_energy_percent": {"O": 84, "B": 16}}, {"branches": 4, "range_cm-1": [594, 608], "kinetic_energy_percent": {"O": 83, "B": 16}}, {"branches": 4, "range_cm-1": [723, 738], "kinetic_energy_percent": {"B": 75, "O": 25}}, {"branches": 4, "range_cm-1": [751, 760], "kinetic_energy_percent": {"B": 67, "O": 33}}, {"branches": 4, "range_cm-1": [824, 832], "kinetic_energy_percent": {"O": 74, "B": 26}}, {"branches": 4, "range_cm-1": [962, 965], "kinetic_energy_percent": {"O": 99}}, {"branches": 4, "range_cm-1": [1092, 1158], "kinetic_energy_percent": {"B": 64, "O": 36}}, {"branches": 4, "range_cm-1": [1229, 1253], "kinetic_energy_percent": {"B": 69, "O": 31}}, {"branches": 8, "range_cm-1": [1331, 1430], "kinetic_energy_percent": {"B": 74, "O": 26}}], "zero_point_energy_meV_per_atom": 79.9, "vibrational_free_energy_meV_per_atom": {"50 K": 79, "100 K": 77, "200 K": 63, "298 K": 42, "600 K": -56, "1000 K": -237}, "vibrational_entropy_J_per_K_mol_atoms": {"50 K": 2.8, "100 K": 8.2, "200 K": 17.1, "298 K": 23.7, "600 K": 37.6, "1000 K": 49.3}, "isochoric_heat_capacity_J_per_K_mol_atoms": {"50 K": 5.2, "100 K": 10.4, "200 K": 15.1, "298 K": 17.8, "600 K": 21.8, "1000 K": 23.6}, "isochoric_specific_heat_at_298_K_J_per_g_K": 0.402, "mean_on_site_force_constant_N_per_m": {"Ba": 105, "B": 615, "O": 310, "F": 58}, "rms_displacement_along_one_axis_at_298_K_Å": {"Ba": 0.101, "B": 0.094, "O": 0.124, "F": 0.128}, "rms_displacement_along_one_axis_at_0_K_Å": {"Ba": 0.039, "B": 0.056, "O": 0.067, "F": 0.07}, "rms_displacement_by_axis_at_298_K_Å": {"Ba": {"a": 0.104, "b": 0.093, "c": 0.105}, "B": {"a": 0.092, "b": 0.092, "c": 0.098}, "O": {"a": 0.127, "b": 0.113, "c": 0.133}, "F": {"a": 0.146, "b": 0.123, "c": 0.111}}}, "ground_state": {"method": "r²SCAN", "program": "dft", "energy_above_hull_meV_per_atom": 0, "magnetic_order": "none"}, "notes_on_the_results": {"notes": ["The zone's boundary is listed only where a wave doubles the cell. The softest mode there has 72% of its kinetic energy on Ba and 21% on O."]}, "run_times": {"this_property": ["r²SCAN single point, 287 runs: from 18 s (42 atoms, 32 k-points) to 62 s (84 atoms, 16 k-points) on 16 vCPUs, summing to 3.2 h.", "r²SCAN DFPT permittivity and Born charges with their ground state (42 atoms, 16 k-points, further k-points of its own for the field's response): 43 s on 16 vCPUs (Intel Xeon).", "phonopy, phonon spectrum and thermal properties from given force constants (42 atoms): 18 s on 4 vCPUs (AMD EPYC).", "phonopy, phonon density of states from given force constants (42 atoms): 7 s on 4 vCPUs (AMD EPYC).", "phonopy, phonon dispersion from given force constants (42 atoms): 2 s on 4 vCPUs (AMD EPYC).", "Together these used 52 vCPU-hours."]}}